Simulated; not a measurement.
{"material": "amorphous Si₅₀Zn₂₆Al₂₄ oxide", "family": "silicate glasses and oxynitrides", "design": {"base": "Si", "second": "Al", "second_percent": 24, "third": "Zn", "third_percent": 26, "fourth": null, "fourth_percent": 0, "nitrogen": 0}, "nominal_atomic_percent": {"Al": 9.16, "O": 61.83, "Si": 19.08, "Zn": 9.92}, "method": "One cell of this glass, which learned potentials quenched from the melt and DFT then relaxed. One cell's values scatter about the glass's. Springs kept the hot anions from pairing. So fast a quench leaves more disorder than a real glass has, and the composition may really crystallise or unmix. VASP then calculated the cells in r²SCAN+rVV10 at one k-point, without spin. A cell counts as relaxed if no force is over 0.15 eV/Å. A learned potential proposes how the ions follow a strain or a field, and directions in which it slides are pinned. That can leave one cell's modulus a fifth too high. The moduli are Voigt's averages, an upper bound. Neighbours are counted within 1.32 times the cation's usual distance to its three nearest anions, and their means are over the cations. The mean bond length averages each kind of bond's median. The formation energy is from the elements' crystals and molecules, whose runs had their own cutoff and k-meshes, with no correction. The electrons' responses are plain r²SCAN's. The spectrum is of independent electrons on a finer mesh, with the empty bands raised by HSE06's shift. Tauc's line is fitted where α is 30,000 to 200,000 per cm, and no gap is given where it ends well below the cells' lowest transitions. The index is at 633 nm, from ε∞ in a finite field, with that spectrum's dispersion.", "check_against_measurements": {"summary": "Against measurements on dense films and bulk glasses of oxides and oxynitrides, this method's mean error, and its root-mean-square error in a change, were: density 1% low and 5% (45 cases); Young's modulus 18% low and 21% (29 cases); index 1% high and 3% (34 cases); dielectric constant κ 3% low and 37% (76 cases); Tauc gap 13% low and 23% (31 cases, and 1 with no value). Over amorphous materials of all sorts, they were 1% high and 2% for 50 bond lengths, and 1% high and 13% for 53 coordination numbers. No formation energy or thermal conductivity was compared.", "properties": {"density": {"bar": "met", "least_change_taken_as_resolved": "12%"}, "Young's modulus": {"bar": "missed, with an error in a change of 21% (23% among films), against a bar of 11% and 64% for predicting no change", "least_change_taken_as_resolved": "26%"}, "refractive index": {"bar": "missed, with an error in a change of 4.1% among films, against a bar of 3.5% and 19% for predicting no change", "least_change_taken_as_resolved": "7%"}, "dielectric constant κ": {"bar": "missed, with an error in a change of 37% (45% among films), against a bar of 15% and 90% for predicting no change", "least_change_taken_as_resolved": "45%"}, "Tauc gap": {"bar": "missed, with an error in a change of 23%, against a bar of 9% and 39% for predicting no change", "least_change_taken_as_resolved": "26%"}, "mean bond length": {"bar": "missed, with an error in a change of 2.7% among films, against a bar of 2% and 22% for predicting no change", "least_change_taken_as_resolved": "4%"}, "mean coordination number": {"bar": "missed, with an error in a change of 13% (15% among films), against a bar of 10% and 69% for predicting no change", "least_change_taken_as_resolved": "17%"}}}, "atoms_in_the_cell": {"Al": 8, "O": 60, "Si": 19, "Zn": 10}, "density_g_per_cm3": 3.085, "youngs_modulus_gpa": 63.74, "mean_coordination": 4.027, "mean_bond_length_angstrom": 1.748, "formation_energy_ev_per_atom": -2.722, "bulk_modulus_gpa": 35.145, "shear_modulus_gpa": 26.609, "failures": [], "structure_from_the_learned_potential": {"cubic_cell_side_angstrom": 10.998, "positions_angstrom": {"Al": [[9.16, 1.752, 9.86], [1.287, 5.541, 2.943], [5.659, 6.617, 5.748], [3.587, 8.651, 5.379], [8.044, 3.281, 1.352], [2.179, 3.074, 6.73], [3.611, 1.69, 4.491], [5.804, 8.035, 10.888]], "O": [[1.088, 6.92, 5.847], [3.948, 2.84, 6.288], [4.459, 0.299, 1.219], [2.523, 5.444, 4.216], [2.303, 4.816, 6.819], [0.358, 2.944, 7.154], [8.816, 10.087, 1.013], [10.545, 9.124, 6.052], [6.309, 3.44, 1.098], [1.238, 6.873, 10.423], [9.091, 4.495, 0.619], [5.307, 6.352, 10.376], [10.773, 1.068, 9.92], [3.625, 7.182, 8.535], [6.643, 0.328, 6.897], [4.836, 4.797, 8.108], [1.597, 10.383, 1.436], [6.414, 2.942, 7.22], [5.381, 4.821, 5.504], [5.435, 8.262, 1.606], [2.767, 0.253, 3.626], [5.049, 9.31, 6.013], [0.493, 7.99, 8.194], [10.39, 2.273, 4.867], [3.795, 6.927, 5.854], [9.561, 3.392, 9.315], [9.346, 8.626, 3.784], [4.984, 0.706, 4.909], [7.044, 0.703, 2.41], [7.774, 1.329, 8.978], [3.735, 8.426, 3.541], [6.64, 10.96, 10.903], [8.376, 3.015, 3.041], [0.359, 10.256, 3.848], [0.732, 1.596, 2.697], [4.21, 2.773, 3.251], [9.492, 4.461, 5.894], [2.22, 9.132, 6.397], [8.791, 6.138, 3.879], [8.944, 10.935, 4.878], [10.165, 8.584, 10.382], [2.301, 10.569, 9.245], [4.452, 1.002, 9.719], [8.535, 1.696, 0.545], [6.996, 6.706, 6.793], [0.178, 6.837, 2.93], [1.961, 2.444, 4.955], [0.605, 4.312, 10.426], [3.979, 0.228, 7.301], [2.412, 2.12, 8.331], [5.976, 7.28, 4.172], [9.057, 7.45, 1.517], [4.75, 9.357, 10.235], [8.781, 2.027, 6.765], [0.367, 4.093, 3.383], [9.921, 6.09, 9.525], [3.137, 5.007, 10.064], [2.059, 5.295, 1.427], [4.676, 5.918, 2.412], [7.485, 8.223, 10.59]], "Si": [[7.739, 0.295, 1.021], [4.227, 5.864, 9.172], [9.972, 2.983, 6.298], [3.266, 0.767, 8.628], [9.626, 7.245, 3.032], [8.828, 8.561, 0.374], [1.318, 0.077, 2.867], [5.226, 10.889, 6.264], [5.007, 7.444, 2.929], [0.824, 8.336, 6.619], [10.006, 9.801, 4.651], [0.667, 2.612, 3.943], [5.043, 10.901, 10.757], [9.945, 4.633, 10.267], [7.372, 1.649, 7.479], [10.927, 7.382, 9.589], [1.789, 5.399, 10.876], [2.414, 5.984, 5.759], [5.141, 3.835, 6.806]], "Zn": [[3.778, 10.011, 2.405], [4.334, 4.573, 3.785], [5.442, 1.896, 2.1], [8.392, 6.038, 5.875], [3.175, 8.902, 8.9], [0.931, 10.83, 10.734], [8.34, 1.282, 3.831], [9.398, 4.362, 3.844], [5.399, 5.043, 0.857], [0.631, 2.591, 9.087]]}}, "structure_relaxed_by_dft": {"cubic_cell_side_angstrom": 10.835, "positions_angstrom": {"Al": [[8.947, 1.764, 9.727], [1.226, 5.48, 2.955], [5.551, 6.671, 5.637], [3.471, 8.594, 5.126], [7.879, 3.257, 1.364], [2.16, 3.033, 6.641], [3.588, 1.671, 4.454], [5.904, 7.911, 10.585]], "O": [[0.993, 6.764, 5.834], [3.915, 2.774, 6.117], [4.338, 0.277, 1.047], [2.455, 5.312, 4.201], [2.357, 4.761, 6.817], [0.374, 2.95, 7.076], [8.779, 9.946, 1.086], [10.231, 8.946, 6.011], [6.174, 3.352, 0.972], [1.408, 6.78, 10.276], [9.013, 4.442, 0.706], [5.414, 6.257, 10.079], [10.516, 0.973, 9.74], [3.571, 6.975, 8.317], [6.527, 0.225, 6.942], [4.873, 4.589, 7.984], [1.51, 10.156, 1.474], [6.445, 2.867, 6.811], [5.307, 4.843, 5.368], [5.522, 8.135, 1.453], [2.721, 0.194, 3.629], [4.98, 9.121, 5.809], [0.586, 7.974, 8.112], [10.151, 2.217, 4.825], [3.698, 6.902, 5.698], [9.416, 3.392, 9.209], [9.096, 8.603, 3.676], [5.043, 0.737, 4.806], [6.833, 0.622, 2.395], [7.415, 1.545, 8.999], [3.685, 8.303, 3.324], [6.625, 10.703, 10.734], [8.03, 3.008, 3.081], [0.228, 10.232, 3.912], [0.719, 1.608, 2.629], [4.092, 2.728, 3.152], [9.162, 4.313, 5.944], [2.09, 9.06, 6.11], [8.696, 6.105, 3.964], [8.596, 10.803, 4.933], [10.262, 8.558, 10.364], [2.277, 10.357, 9.13], [4.507, 0.958, 9.415], [8.428, 1.678, 0.62], [6.814, 6.735, 6.779], [0.218, 6.86, 2.97], [1.895, 2.404, 4.896], [0.676, 4.244, 10.263], [3.841, 0.162, 7.067], [2.401, 2.075, 8.21], [5.943, 7.21, 4.034], [8.948, 7.284, 1.499], [4.775, 9.164, 9.929], [8.789, 1.8, 6.93], [0.248, 4.071, 3.376], [9.855, 6.084, 9.477], [3.289, 4.892, 10.034], [2.035, 5.174, 1.477], [4.613, 5.843, 2.277], [7.586, 8.14, 10.29]], "Si": [[7.649, 0.269, 1.066], [4.284, 5.724, 8.973], [9.792, 2.878, 6.299], [3.225, 0.699, 8.45], [9.478, 7.186, 3.046], [8.821, 8.453, 0.401], [1.246, 0.078, 2.89], [5.183, 10.684, 6.134], [5.006, 7.361, 2.766], [0.754, 8.239, 6.491], [9.699, 9.717, 4.655], [0.595, 2.586, 3.905], [5.042, 10.701, 10.481], [9.848, 4.597, 10.177], [7.248, 1.594, 7.425], [0.083, 7.322, 9.499], [1.88, 5.282, 10.753], [2.374, 5.902, 5.723], [5.132, 3.769, 6.593]], "Zn": [[3.55, 9.844, 2.168], [4.277, 4.531, 3.664], [5.271, 1.852, 1.961], [8.218, 5.978, 5.937], [3.152, 8.695, 8.741], [0.742, 10.461, 10.558], [7.921, 1.291, 3.895], [9.122, 4.284, 3.893], [5.225, 4.929, 0.714], [0.629, 2.478, 8.991]]}}, "run_times": ["melt and quench on the learned potential PET-MAD-S 1.6 (with VASP's single points, to correct its pressure), 6 runs (97 to 102 atoms): 6,044 to 9,189 s each on 4 vCPUs (AMD EPYC).", "r²SCAN+rVV10 relaxation in VASP, 6 runs (97 to 102 atoms): 634 to 2,244 s each on 16 vCPUs (AMD EPYC, Intel Xeon).", "r²SCAN response to a field in VASP, 4 runs (97 to 102 atoms): 559 to 1,742 s each on 16 vCPUs (AMD EPYC, Intel Xeon).", "r²SCAN+rVV10 force constants in VASP, 4 runs (97 to 102 atoms): 885 to 1,335 s each on 16 vCPUs (AMD EPYC, Intel Xeon).", "r²SCAN+rVV10 elastic constants in VASP, 6 runs (97 to 102 atoms): 1,580 to 2,166 s each on 16 vCPUs (AMD EPYC, Intel Xeon).", "HSE06 levels in VASP, 4 runs (97 to 102 atoms): 112 to 243 s each on 16 vCPUs (AMD EPYC, Intel Xeon).", "r²SCAN optical spectrum in VASP, 4 runs (97 to 102 atoms): 520 to 1,385 s each on 16 vCPUs (AMD EPYC)."]}